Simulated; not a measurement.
{"formula": "Sc3Bi2As", "space_group": "Fddd", "property": "Bader charges", "method": {"name": "r²SCAN+rVV10, with Bader's analysis of the density", "program": "our DFT code", "known_error": "In our tests on over 100 crystals, our DFT code's and VASP's mean charges of an element differed by 0.01 e in the median, and by about 0.3 e at most, in perchlorates, where our DFT code's match a calculation with all the electrons."}, "notes": ["A Bader charge is not an oxidation state: in a salt it's usually smaller, and in an alloy it also counts how the atoms share the space.", "Our own script averages the atoms' charges, and gives any maximum of the density on a bond between two like atoms of a non-metal or metalloid to those atoms.", "Electrons between the atoms, as in an electride, count as an atom's unless the density has a maximum there.", "The values leave out spin–orbit coupling."], "values": {"mean_charges_e": {"Sc": 1.58, "Bi": -1.48, "As": -1.8}, "mean_basin_volumes_Å3": {"Sc": 12.1, "Bi": 38.8, "As": 32.8}}, "structure": {"origin_choice": 2, "cell": {"a": 8.235, "b": 11.626, "c": 24.533}, "sites": [["Sc", "16e", 0.3515, 0.125, 0.125], ["Sc", "32h", 0.1146, 0.3655, 0.2126], ["Bi", "16g", 0.125, 0.125, 0.3773], ["Bi", "16g", 0.125, 0.125, 0.5445], ["As", "16g", 0.125, 0.125, 0.0415]], "relaxed_in": "r²SCAN+rVV10", "starting_structure": "a calculated one from the Alexandria database"}, "ground_state": {"method": "r²SCAN+rVV10", "program": "our DFT code", "energy_above_hull_meV_per_atom": 33, "magnetic_order": "none"}, "run_times": {"this_property": ["Our DFT code, r²SCAN+rVV10 single point with Bader charges (24 atoms, 144 k-points): 75 s on 16 vCPUs (Intel Xeon)."]}}